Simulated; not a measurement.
{"formula": "TiRh2Pt", "space_group": "P4/mmm", "property": "relaxed structure and formation energy", "method": {"name": "r²SCAN", "program": "dft", "known_error": "On alloys and other crystals with few anions or none in our tests, it missed measured formation enthalpies by 0.05 eV per atom and volumes by 1.5% on average. Its competing phases and elements may have used any of our builds. Put on one zero, their energies agreed within 0.13 meV per atom in nine of ten, but about one magnetic run in fifty ended in another state."}, "notes": ["A learned potential took the relaxation's first steps, and DFT finished it. No distortion of lower symmetry was looked for, except any that an order of spins or orbitals brings, so the crystal may be unstable against one.", "The values with spin–orbit coupling rest on a further run, with no atom moved. All the others leave it out.", "The hull is built from a list of measured and predicted phases of these elements, in the same method. Most of those were relaxed by a learned potential and then loosely by DFT, which in a few left the potential's cell as it was.", "In our tests the cohesive energies of 22 transition metals missed by 0.4 eV per atom on average, and a compound carries its elements' errors in proportion.", "The states at the Fermi level are averaged over about 0.1 eV.", "The formation energy is relative to ω-Ti (lower in r²SCAN than its usual form), fcc Rh and fcc Pt.", "Our list of phases has no other structure of this formula, so none was compared."], "values": {"formation_energy_eV_per_atom": -0.817, "energy_above_hull_meV_per_atom": 0, "cohesive_energy_eV_per_atom": 6.13, "band_gap_eV": 0.0, "states_at_fermi_level_per_eV_per_atom": 0.52, "unenhanced_sommerfeld_coefficient_mJ_per_K2_per_mol_of_atoms": 1.23, "density_g_per_cm3": 13.08, "volume_Å3_per_atom": 14.25, "magnetic_order": "none", "formation_energy_with_spin_orbit_eV_per_atom": -0.814, "band_gap_with_spin_orbit_eV": 0.0, "states_at_fermi_level_with_spin_orbit_per_eV_per_atom": 0.51, "dimensions_of_bonding": 3, "is_polar": false, "nearest_neighbours_Å": {"Rh–Pt": 2.71, "Ti–Rh": 2.71}, "neighbours": {"Ti": "8 Rh at 2.71 Å and 4 Pt at 2.74 Å [cuboctahedron]", "Rh": "4 Ti at 2.71 Å, 4 Pt at 2.71 Å and 4 Rh at 2.74 Å [cuboctahedron]", "Pt": "8 Rh at 2.71 Å and 4 Ti at 2.74 Å [cuboctahedron]"}, "shortest_distances_of_other_pairs_Å": {"Ti–Ti": 3.81, "Pt–Pt": 3.81}, "lowest_mixture_of_other_formulas": [{"formula": "Ti2Rh3Pt3", "space_group": "Pmmm", "share_of_atoms": 0.5, "formation_energy_eV_per_atom": -0.861, "structure_is_from": "Alexandria"}, {"formula": "Ti2Rh5Pt", "space_group": "Pbam", "share_of_atoms": 0.5, "formation_energy_eV_per_atom": -0.747, "structure_is_by_analogy": true}], "energy_above_that_mixture_meV_per_atom": -13}, "structure": {"cell": {"a": 3.869, "c": 3.808}, "sites": [["Ti", "1a", 0, 0, 0], ["Rh", "2e", 0, 0.5, 0.5], ["Pt", "1c", 0.5, 0.5, 0]], "relaxed_in": "r²SCAN", "before_relaxation": {"source": "a calculated one from the Alexandria database", "space_group": "P4/mmm", "cell": {"a": 3.896, "c": 3.844}, "sites": [["Ti", "1a", 0, 0, 0], ["Rh", "2e", 0, 0.5, 0.5], ["Pt", "1c", 0.5, 0.5, 0]]}}, "notes_on_the_results": {"notes": ["The relaxed crystal is itself among the listed phases, one from Alexandria.", "No lower state came from starting with parallel or opposed spins."]}, "run_times": {"relaxation_and_ground_state": ["The learned potential PET-MAD, first guess at the structure, which DFT may not use (4 atoms): 11 s on 4 vCPUs (Intel Xeon).", "r²SCAN single point, 11 runs: from 5 s (4 atoms, 588 k-points, light settings) to 19 s (8 atoms, 300 k-points, spin-polarised, light settings) on 4 vCPUs (AMD EPYC), summing to 1.9 min.", "r²SCAN relaxation (4 atoms, 640 k-points, 4 steps): 10 s on 4 vCPUs (AMD EPYC).", "r²SCAN relaxation (4 atoms, 3,456 k-points, 4 steps): 7 s on 16 vCPUs (AMD EPYC).", "r²SCAN single point with band energies (4 atoms, 700 k-points, bands at 333 k-points): 12 s on 4 vCPUs (AMD EPYC).", "r²SCAN single point with density of states (4 atoms, 2,662 k-points): 9 s on 4 vCPUs (AMD EPYC).", "r²SCAN+SOC single point with density of states (4 atoms, 2,662 k-points): 16 s on 16 vCPUs (AMD EPYC).", "Together these used 17 vCPU-minutes."]}}